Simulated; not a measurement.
{"formula": "C9H9Br3N2O3", "space_group": "P-1", "property": "orbital make-up of the electronic states", "method": {"name": "r²SCAN+rVV10, with Löwdin's projections of the states", "program": "our DFT code", "known_error": "In our tests on 61 crystals, our DFT code and VASP agreed within 0.05 eV on a centre and 1 point on a share nine times in ten, but another choice of orbitals often changes a share by 10 to 60% of itself, and typically moves a centre by 0.1 eV, or by 0.3 for an early metal's d and 0.7 for a metal's p."}, "notes": ["Our DFT code projects the states on free atoms' orbitals, made orthogonal by Löwdin's method, and our own script averages over energy, so counts and shares are approximate.", "A shell's centre is the mean energy of the middle 80% of its filled states, over all its element's atoms, and its marks are the means around their 10% and 90% points. Its count includes its share of the bonds, so a formally empty shell has one too.", "Energies are from the valence-band top, and states are counted down to −12 eV. A shell may have gaps between its marks, so its centre is a mean and needn't be a level. Weight in a distant band can pull a mark far out, and the centre too.", "The shares of the highest filled and the lowest empty state are means over any states that are degenerate with them. Those within 0.3 eV can differ, since a flatter band nearby can outweigh that state.", "The rest of the states lies in shells that aren't named, such as most elements' outer s, or in no orbital, as between the atoms.", "These states are calculated without spin–orbit coupling, which would split Br 4p.", "The remaining notes are on the crystal's structure and ground state.", "In a crystal of molecules, the gap in r²SCAN+rVV10 was typically 35 to 45% narrower than by G₀W₀ in our tests."], "caution": "Some of these results are doubtful; see the notes after them.", "values": {"filled_shells": {"C 2p": {"electrons_per_atom": 2.5, "centre_eV": -5.5, "lower_mark_eV": -9.3, "upper_mark_eV": -1.6}, "H 1s": {"electrons_per_atom": 0.6, "centre_eV": -5.91, "lower_mark_eV": -10.3, "upper_mark_eV": -2.6}, "O 2p": {"electrons_per_atom": 4.5, "centre_eV": -3.96, "lower_mark_eV": -8.1, "upper_mark_eV": -1.3}, "N 2p": {"electrons_per_atom": 3.6, "centre_eV": -5.96, "lower_mark_eV": -10.0, "upper_mark_eV": -1.1}, "Br 4p": {"electrons_per_atom": 5.0, "centre_eV": -2.92, "lower_mark_eV": -6.1, "upper_mark_eV": -1.1}}, "shares_within_0.3_eV_of_the_valence_band_top_percent": {"C 2p": 60, "Br 4p": 27, "N 2p": 8, "O 2p": 3, "H 1s": 1, "the rest": 1}, "shares_within_0.3_eV_of_the_conduction_band_bottom_percent": {"C 2p": 55, "N 2p": 20, "O 2p": 11, "Br 4p": 5, "H 1s": 2, "the rest": 7}, "shares_of_the_highest_filled_state_percent": {"C 2p": 57, "Br 4p": 29, "N 2p": 10, "O 2p": 2, "H 1s": 1, "the rest": 1}, "shares_of_the_lowest_empty_state_percent": {"C 2p": 57, "N 2p": 21, "O 2p": 11, "Br 4p": 3, "H 1s": 2, "the rest": 6}}, "structure": {"cell": {"a": 8.853, "b": 9.07, "c": 9.088, "alpha": 70.42, "beta": 63.18, "gamma": 75.48}, "sites": [["C", "2i", 0.014, 0.1374, 0.3017], ["C", "2i", 0.1628, 0.2013, 0.2881], ["C", "2i", 0.2768, 0.2722, 0.7291], ["C", "2i", 0.2915, 0.8432, 0.5338], ["C", "2i", 0.3495, 0.3702, 0.7614], ["C", "2i", 0.3864, 0.8919, 0.9534], ["C", "2i", 0.4432, 0.7668, 0.4192], ["C", "2i", 0.4626, 0.1927, 0.164], ["C", "2i", 0.4735, 0.654, 0.3332], ["H", "2i", 0.0101, 0.173, 0.1753], ["H", "2i", 0.0324, 0.0085, 0.3376], ["H", "2i", 0.129, 0.7132, 0.5362], ["H", "2i", 0.2707, 0.8725, 0.9511], ["H", "2i", 0.3834, 0.1027, 0.586], ["H", "2i", 0.3774, 0.8505, 0.084], ["H", "2i", 0.3932, 1.0184, 0.9116], ["H", "2i", 0.4537, 0.3204, 0.1126], ["H", "2i", 0.4642, 0.1649, 0.2898], ["O", "2i", 0.1468, 0.297, 0.3621], ["O", "2i", 0.303, 0.9445, 0.5913], ["O", "2i", 0.3094, 0.1398, 0.1858], ["N", "2i", 0.1393, 0.8015, 0.5749], ["N", "2i", 0.4012, 0.1914, 0.6213], ["Br", "2i", 0.0486, 0.249, 0.8082], ["Br", "2i", 0.235, 0.5059, 0.9034], ["Br", "2i", 0.3174, 0.5438, 0.3405]], "relaxed_in": "r²SCAN+rVV10", "starting_structure": "a measured one from the Crystallography Open Database"}, "ground_state": {"method": "r²SCAN+rVV10", "program": "our DFT code", "energy_above_hull_meV_per_atom": 284, "magnetic_order": "none"}, "notes_on_the_results": {"notes": ["What a shell has below the lowest energy that is counted, as in the 2s bands of N, O and F, is left out, so its count can be short. That limit may run through a band here, so the marks and centres of H 1s and N 2p may depend on it.", "The remaining notes are on the crystal's structure and ground state.", "Its volume ends 7% smaller than in the measured structure from which it began. The calculation leaves out thermal and zero-point expansion."]}, "run_times": {"this_property": ["Our DFT code, r²SCAN+rVV10 single point with density of states (52 atoms, 48 k-points, 7×7×7 k-mesh for the density of states): 2.8 min on 16 vCPUs (Intel Xeon)."]}}